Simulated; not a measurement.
{"formula": "Tl2SiF6", "space_group": "Fm-3m", "property": "relaxed structure and formation energy", "method": {"name": "r²SCAN", "program": "our DFT code", "known_error": "On oxides and halides in our tests, it missed measured formation enthalpies by 0.07 eV per atom and volumes by 1% on average. Its competing phases and elements may have used any of our builds. Put on one zero, their energies agreed within 0.13 meV per atom in nine of ten, but about one magnetic run in fifty ended in another state."}, "notes": ["A learned potential took the relaxation's first steps, and DFT finished it. No distortion of lower symmetry was looked for, except any that an order of spins or orbitals brings, so the crystal may be unstable against one.", "The values with spin–orbit coupling rest on a further run, with no atom moved. All the others leave it out. In our tests on six compounds, our DFT code and VASP differed by 0.01 eV per atom on average in the coupling's effect on the formation energy.", "The hull is built from a list of measured and predicted phases of these elements, in the same method. Most of those were relaxed by a learned potential and then loosely by DFT, which in a few left the potential's cell as it was.", "Without spin–orbit coupling, which lowers free atoms of Tl, Pb, Bi and Po, the cohesive energy is too high.", "The formation energy is relative to hcp Tl, diamond Si and F₂ molecules.", "Without spin–orbit coupling, the gap in r²SCAN of a halide of Tl or Pb is typically about 10% too narrow.", "With spin–orbit coupling a gap in r²SCAN is usually too narrow, so it needn't be nearer the real one than the gap without."], "values": {"formation_energy_eV_per_atom": -2.872, "energy_above_hull_meV_per_atom": 0, "cohesive_energy_eV_per_atom": 4.44, "band_gap_eV": 5.37, "gap_is_direct": true, "least_direct_gap_eV": 5.37, "density_g_per_cm3": 6.08, "volume_Å3_per_atom": 16.71, "magnetic_order": "none", "formation_energy_with_spin_orbit_eV_per_atom": -2.826, "band_gap_with_spin_orbit_eV": 5.12, "least_direct_gap_with_spin_orbit_eV": 5.12, "dimensions_of_bonding": 3, "is_polar": false, "nearest_neighbours_Å": {"Si–F": 1.7, "Tl–F": 3.01}, "neighbours": {"Tl": "12 F at 3.01 Å [distorted TlF₁₂ cuboctahedron]", "Si": "6 F at 1.70 Å [SiF₆ octahedron]", "F": "1 Si at 1.70 Å and 4 Tl at 3.01 Å"}, "shortest_distances_of_other_pairs_Å": {"Tl–Si": 3.66}, "lowest_mixture_of_other_formulas": [{"formula": "Tl3SiF7", "space_group": "P6_3mc", "share_of_atoms": 0.815, "formation_energy_eV_per_atom": -2.691, "structure_is_from": "the Materials Project"}, {"formula": "SiF4", "space_group": "I-43m", "share_of_atoms": 0.185, "formation_energy_eV_per_atom": -3.381, "structure_is_from": "the Materials Project"}], "energy_above_that_mixture_meV_per_atom": -53}, "measured": ["The measured refractive index is 1.546, on a powder (Swanson et al., NBS Circular 539, 1956).", "Measured: density 5.72 g/cm³."], "structure": {"cell": {"a": 8.442}, "sites": [["Tl", "8c", 0.25, 0.25, 0.25], ["Si", "4a", 0, 0, 0], ["F", "24e", 0.2013, 0, 0]], "relaxed_in": "r²SCAN", "before_relaxation": {"source": "a calculated one from the Materials Project", "space_group": "Fm-3m", "cell": {"a": 8.391}, "sites": [["Tl", "8c", 0.25, 0.25, 0.25], ["Si", "4a", 0, 0, 0], ["F", "24e", 0.203, 0, 0]]}}, "notes_on_the_results": {"notes": ["Through its 12 F, Tl shares faces with 6 Tl and 4 Si, and corners with 12 Tl. Through its 6 F, Si shares faces with 8 Tl.", "Another structure of this formula, one built by analogy with a form of Tl₂GeF₆, in space group P-3m1, lies 2 meV per atom above the crystal, which counts as a tie, and its volume is about 8% smaller.", "The relaxed crystal is itself among the listed phases, one from the Materials Project, and the Materials Project or the COD lists a sample in its space group.", "No moments survive from a start with parallel spins.", "The band gap is direct, at X."]}, "run_times": {"relaxation_and_ground_state": ["Our DFT code, r²SCAN single point, 2 runs (9 atoms, 4×4×4 k-mesh): 5 s (spin-polarised) and 5 s on 4 vCPUs (AMD EPYC).", "Our DFT code, r²SCAN relaxation, 2 runs (9 atoms): 6 s (4×4×4 k-mesh, 5 steps) and 6 s (7×7×7 k-mesh, 2 steps) on 4 vCPUs (AMD EPYC).", "Our DFT code, r²SCAN single point with band energies, 3 runs (9 atoms, 4×4×4 k-mesh): from 6 s (bands at 12 k-points) to 7 s (bands at 33 k-points) on 4 vCPUs (AMD EPYC), summing to 19 s.", "Our DFT code, r²SCAN+SOC single point with band energies (9 atoms, 4×4×4 k-mesh, bands at 7 k-points): 8 s on 4 vCPUs (AMD EPYC).", "Our DFT code, r²SCAN+SOC single point with band energies (9 atoms, 4×4×4 k-mesh, with a search for the band edges over many further k-points): 4 s on 16 vCPUs (AMD EPYC).", "Together these used 4.3 vCPU-minutes."]}}